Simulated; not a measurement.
{"formula": "Zr2CuAuIn2", "space_group": "Pm", "property": "relaxed structure and formation energy", "method": {"name": "r²SCAN", "program": "our DFT code", "known_error": "On alloys and other crystals with few anions or none in our tests, it missed measured formation enthalpies by 0.05 eV per atom and volumes by 1.5% on average. Its competing phases and elements may have used any of our builds. Put on one zero, their energies agreed within 0.13 meV per atom in nine of ten, but about one magnetic run in fifty ended in another state."}, "notes": ["A learned potential took the relaxation's first steps, and DFT finished it. No distortion of lower symmetry was looked for, except any that an order of spins or orbitals brings, so the crystal may be unstable against one.", "The values with spin–orbit coupling rest on a further run, with no atom moved. All the others leave it out. In our tests on six compounds, our DFT code and VASP differed by 0.01 eV per atom on average in the coupling's effect on the formation energy. The states at the Fermi level that it has with the coupling are averaged over about 0.1 eV.", "The hull is built from a list of measured and predicted phases of these elements, in the same method. Most of those were relaxed by a learned potential and then loosely by DFT, which in a few left the potential's cell as it was.", "In our tests the cohesive energies of 22 transition metals missed by 0.4 eV per atom on average, and a compound carries its elements' errors in proportion.", "A label such as Zr1 counts that element's sites, in the structure's order.", "The formation energy is relative to ω-Zr (lower in r²SCAN than its usual form), fcc Cu, fcc Au and tetragonal In.", "Our list of phases has no other structure of this formula, so none was compared.", "In an intermetallic compound, boride, carbide or silicide of a transition metal, the gap in r²SCAN can be too wide as well as too narrow."], "caution": "Some of these results are doubtful; see the notes after them.", "structure": {"cell": {"a": 7.779, "b": 4.48, "c": 14.864, "beta": 99.83}, "sites": [["Zr", "1a", 0, 0, 0], ["Zr", "1a", 0.243, 0, 0.7503], ["Zr", "1a", 0.4917, 0, 0.5016], ["Zr", "1a", 0.7463, 0, 0.2439], ["Zr", "1b", 0.0036, 0.5, 0.5028], ["Zr", "1b", 0.2456, 0.5, 0.2437], ["Zr", "1b", 0.5006, 0.5, 0.0031], ["Zr", "1b", 0.7572, 0.5, 0.7548], ["Cu", "1a", 0.185, 0, 0.5645], ["Cu", "1a", 0.6869, 0, 0.0614], ["Cu", "1a", 0.9389, 0, 0.8149], ["Cu", "1b", 0.1859, 0.5, 0.0607], ["Au", "1a", 0.4331, 0, 0.3098], ["Au", "1b", 0.4366, 0.5, 0.8142], ["Au", "1b", 0.686, 0.5, 0.5653], ["Au", "1b", 0.9357, 0.5, 0.3103], ["In", "1a", 0.1234, 0, 0.3805], ["In", "1a", 0.3706, 0, 0.1172], ["In", "1a", 0.6352, 0, 0.8795], ["In", "1a", 0.8832, 0, 0.6303], ["In", "1b", 0.1177, 0.5, 0.8784], ["In", "1b", 0.3634, 0.5, 0.624], ["In", "1b", 0.6235, 0.5, 0.3754], ["In", "1b", 0.8723, 0.5, 0.1173]], "relaxed_in": "r²SCAN", "before_relaxation": {"source": "a calculated one from the Open Quantum Materials Database", "space_group": "Pm", "cell": {"a": 7.833, "b": 4.509, "c": 14.963, "beta": 99.8}, "sites": [["Zr", "1a", 0, 0, 0], ["Zr", "1a", 0.2432, 0, 0.7503], ["Zr", "1a", 0.4926, 0, 0.5014], ["Zr", "1a", 0.747, 0, 0.2438], ["Zr", "1b", 0.0047, 0.5, 0.5028], ["Zr", "1b", 0.2463, 0.5, 0.2434], ["Zr", "1b", 0.5007, 0.5, 0.0031], ["Zr", "1b", 0.7576, 0.5, 0.755], ["Cu", "1a", 0.1862, 0, 0.5646], ["Cu", "1a", 0.6869, 0, 0.0614], ["Cu", "1a", 0.9392, 0, 0.8148], ["Cu", "1b", 0.1859, 0.5, 0.0605], ["Au", "1a", 0.4339, 0, 0.3095], ["Au", "1b", 0.4367, 0.5, 0.8142], ["Au", "1b", 0.6871, 0.5, 0.5655], ["Au", "1b", 0.9368, 0.5, 0.3101], ["In", "1a", 0.1248, 0, 0.3808], ["In", "1a", 0.3707, 0, 0.1169], ["In", "1a", 0.6359, 0, 0.8797], ["In", "1a", 0.8846, 0, 0.6304], ["In", "1b", 0.1174, 0.5, 0.8783], ["In", "1b", 0.364, 0.5, 0.6239], ["In", "1b", 0.6246, 0.5, 0.3754], ["In", "1b", 0.8724, 0.5, 0.117]]}}, "values": {"formation_energy_eV_per_atom": -0.461, "energy_above_hull_meV_per_atom": 16, "cohesive_energy_eV_per_atom": 4.38, "band_gap_eV": 0.06, "gap_is_direct": false, "least_direct_gap_eV": 0.21, "density_g_per_cm3": 8.75, "volume_Å3_per_atom": 21.27, "magnetic_order": "none", "formation_energy_with_spin_orbit_eV_per_atom": -0.484, "band_gap_with_spin_orbit_eV": 0.0, "states_at_fermi_level_with_spin_orbit_per_eV_per_atom": 0.03, "dimensions_of_bonding": 3, "is_polar": true, "nearest_neighbours_Å": {"Cu–In": 2.66, "Zr–Cu": 2.67, "Au–In": 2.76, "Zr–Au": 2.76}, "neighbours": {"Zr1": "4 Cu (1 at 2.71, 2 at 2.73 and 1 at 2.74 Å) and 6 In (1 at 3.09, 3 at 3.10 and 2 at 3.11 Å)", "Zr2, Zr5 and Zr8": "2 Cu at 2.70 to 2.72 Å, 2 Au at 2.77 to 2.82 Å and 6 In at 3.05 to 3.34 Å", "Zr3, Zr4 and Zr6": "1 Cu at 2.67 to 2.71 Å, 3 Au at 2.76 to 2.81 Å and 6 In at 3.11 to 3.31 Å", "Zr7": "3 Cu at 2.73 Å, 1 Au at 2.77 Å and 6 In at 3.08 to 3.23 Å", "Cu1, Cu2, Cu3 and Cu4": "4 In at 2.66 to 2.73 Å and 4 Zr at 2.67 to 2.74 Å", "Au1, Au2, Au3 and Au4": "4 Zr at 2.76 to 2.82 Å and 4 In at 2.76 to 2.83 Å", "In1": "1 Cu at 2.69 Å, 3 Au (2 at 2.78 and 1 at 2.79 Å) and 6 Zr (1 at 3.11, 2 at 3.13 and 3 at 3.27 Å)", "In2, In5 and In8": "3 Cu at 2.67 to 2.73 Å, 1 Au at 2.81 to 2.83 Å and 6 Zr at 3.08 to 3.23 Å", "In3, In4 and In6": "2 Cu at 2.66 to 2.70 Å, 2 Au at 2.79 to 2.80 Å and 6 Zr at 3.05 to 3.34 Å", "In7": "4 Au (1 at 2.76, 2 at 2.77 and 1 at 2.78 Å) and 6 Zr at 3.20 to 3.24 Å"}, "lowest_mixture_of_other_formulas": [{"formula": "ZrAuIn", "space_group": "F-43m", "share_of_atoms": 0.5, "formation_energy_eV_per_atom": -0.617, "structure_is_from": "the Materials Project"}, {"formula": "Cu2ZrIn", "space_group": "Fm-3m", "share_of_atoms": 0.222, "formation_energy_eV_per_atom": -0.281, "structure_is_from": "the Materials Project"}, {"formula": "Zr2In3", "space_group": "P4/m", "share_of_atoms": 0.139, "formation_energy_eV_per_atom": -0.42, "structure_is_from": "Alexandria"}, {"formula": "Zr2Cu2In", "space_group": "P4_2/mnm", "share_of_atoms": 0.139, "formation_energy_eV_per_atom": -0.344, "structure_is_from": "OQMD"}], "energy_above_that_mixture_meV_per_atom": 16}, "notes_on_the_results": {"notes": ["With a gap as narrow as this crystal's, r²SCAN can put the wrong valley lowest, as it does in Ge.", "No lower state came from starting with parallel spins.", "The band gap is indirect, from Γ to the zone-boundary point k = (0.5, 0.5, −0.5). The least direct gap lies at Γ. Here k is in the reciprocal axes of the conventional cell.", "With spin–orbit coupling it has no gap, as the valence and conduction bands touch."]}, "run_times": {"relaxation_and_ground_state": ["The learned potential PET-MAD, first guess at the structure, which DFT may not use (24 atoms): 21 s on 4 vCPUs (AMD EPYC).", "Our DFT code, r²SCAN single point (24 atoms, 18 k-points, spin-polarised): 2.2 min on 4 vCPUs (Intel Xeon).", "Our DFT code, r²SCAN single point, 6 runs (24 atoms): from 21 s (70 k-points, light settings) to 1.7 min (210 k-points) on 16 vCPUs (Intel Xeon), summing to 5.5 min.", "Our DFT code, r²SCAN relaxation, 2 runs (24 atoms): 27 s (84 k-points, 2 steps) and 54 s (40 k-points, 5 steps) on 16 vCPUs (Intel Xeon).", "Our DFT code, r²SCAN single point with band energies, 2 runs (24 atoms, 100 k-points): 63 s (bands at 20 k-points) and 1.9 min (bands at 146 k-points) on 16 vCPUs (Intel Xeon).", "Our DFT code, r²SCAN+SOC single point with band energies (24 atoms, 60 k-points, bands at 12 k-points): 2.6 min on 16 vCPUs (Intel Xeon).", "Our DFT code, r²SCAN+SOC single point with density of states (24 atoms, 40 k-points, 320-point k-mesh for the density of states): 34 min on 16 vCPUs (Intel Xeon).", "Together these used 12 vCPU-hours."]}}